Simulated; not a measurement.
{"formula": "DyAlGe", "space_group": "Cmcm", "property": "electric field gradients and quadrupole couplings", "method": {"name": "r²SCAN", "program": "our DFT code", "known_error": "In our tests on 74 crystals, 83 quadrupole couplings of various elements lay typically 10% from the measured ones, and within 25% four times in five, though small ones can be far off."}, "notes": ["The gradients are for atoms at rest. Vzz is the tensor's principal value of largest size. A coupling is the size of eQVzz/h, for the isotope's tabulated quadrupole moment Q (Stone, IAEA, INDC(NDS)-0833, 2021).", "In our tests on five metals of lanthanides with 4f in the core, each relaxed in both codes, our DFT code's and VASP's gradients at atoms other than the lanthanide and Pt differed by up to a quarter, and small ones and their asymmetries by more.", "Any hyperfine field from the 4f moments of Dy is left out.", "The remaining notes are on the crystal's structure and ground state.", "Dy is calculated as trivalent, with its 4f electrons held in the core, so their moment and levels are left out. Its PAW file is pslibrary's, regenerated with an added f projector that was set by agreement with VASP."], "caution": "Some of these results are doubtful; see the notes after them.", "structure": {"cell": {"a": 4.031, "b": 10.427, "c": 5.734}, "sites": [["Dy", "4c", 0, 0.3106, 0.25], ["Al", "4a", 0, 0, 0], ["Ge", "4c", 0, 0.6061, 0.25]], "relaxed_in": "r²SCAN", "starting_structure": "a calculated one from the Materials Project"}, "values": {"sites": {"Dy": {"Vzz_1e21_V_per_m2": null}, "Al": {"Vzz_1e21_V_per_m2": -2.17, "asymmetry": 0.28, "Vzz_axis": "at 83° to its shortest bond (to Ge)", "isotope": "27Al", "quadrupole_coupling_size_MHz": 7.7, "highest_NQR_line_MHz": 2.28}, "Ge": {"Vzz_1e21_V_per_m2": 6.36, "asymmetry": 0.47, "isotope": "73Ge", "quadrupole_coupling_size_MHz": 30.1, "highest_NQR_line_MHz": 4.93}}}, "ground_state": {"method": "r²SCAN", "program": "our DFT code", "energy_above_hull_meV_per_atom": 0, "magnetic_order_without_4f_moments": "none"}, "notes_on_the_results": {"notes": ["In 10²¹ V/m², Vzz comes out as +1.97 (asymmetry 0.06) at Dy. That isn't given as a value, since the 4f electrons are frozen as a round shell, which leaves out their own gradient.", "By Löwdin's projections, Al's p orbital along the axis of Vzz holds 0.87 electrons, and the two across it 0.62 each on average. These counts move charge from anions to cations, so they compare only between sites with like neighbours, and to about 0.03 electron. In our tests such counts followed large changes of a gradient, but not always those of about 10%.", "At Ge, a coarser mesh of k-points may change the gradient by up to a quarter, or by 0.04 × 10²¹ V/m² where it is small.", "The remaining notes are on the crystal's structure and ground state.", "Learned potentials relaxed some other structures of this formula and put them higher, and DFT didn't calculate them, so one may still be lower."]}, "run_times": {"this_property": ["Our DFT code, r²SCAN single point with electric field gradients (6 atoms, 3,200 k-points): 13 s on 16 vCPUs (AMD EPYC).", "Our DFT code, r²SCAN single point with electric field gradients (6 atoms, 1,536 k-points): 25 s on 4 vCPUs (Intel Xeon).", "Our DFT code, r²SCAN single point (6 atoms, 768 k-points): 20 s on 4 vCPUs (AMD EPYC).", "Together these used 6.5 vCPU-minutes."]}}